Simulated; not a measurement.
{"series": "dissociative adsorption, as the crystal changes (reaction: CBr₄(g) → CBr₃* + Br*; face: (110); cover of the other sites: none; site: two top atoms that face each other across a trough)", "what_changes": "the crystal", "about": "These values are gathered from the members' own records, and the series may have further members that aren't given here. A pair of members is compared in the methods that have both. The methods disagree on it if two put it in opposite orders, each by more than any stated margin, and it's otherwise too close to tell if one is within that margin. Signs are counted likewise. A percentage is null where the mean size is within the margin. Agreement between methods doesn't show that they're right.", "quantities": [{"quantity": "the barrier from the lowest earlier minimum on the surface to the saddle, in eV", "methods_and_checks": ["Plane-wave PAW DFT on slabs in the DFT code, with no zero-point terms. A learned potential proposed the structures, r²SCAN+rVV10 converged them, and any other method is a single point on those. This sort of step missed our check against measurements. Against 3 measured activation energies of hydrides' and HCl's sticking on Si(001) and Ge(001), with zero-point terms added and the lowest of our mechanisms for each, r²SCAN+rVV10 was off by 0.33 eV on average (98% of their mean size), and too low in each. On the same structures the error was 0.26 eV (77%) in HSE06-D3(BJ), 0.21 eV (62%) in rev-vdW-DF2, 0.19 eV (57%) in RPBE. An apparent activation energy of sticking is only a rough measure of the saddle's energy from the gas. RPBE has no dispersion term, so can put a state that dispersion binds, as it does a large adsorbed molecule, far too high. The methods' agreement is therefore also counted without it."], "members": [{"member": "GaAs, at two top atoms that face each other across a trough (bare Ga and bare As)", "note": "Its own record lists a doubt.", "r²SCAN+rVV10": 0.31, "HSE06-D3(BJ)": 0.61, "rev-vdW-DF2": 0.34, "RPBE": 0.3}, {"member": "InP, at two top atoms that face each other across a trough (bare In and bare P)", "note": "Its own record lists a doubt. The program warned of one of its states in rev-vdW-DF2 and RPBE.", "r²SCAN+rVV10": 0.52, "HSE06-D3(BJ)": 0.71, "rev-vdW-DF2": 0.71, "RPBE": 0.95}], "agreement": {"margin": 0.03, "all methods but RPBE": {"on_each_member's_sign": {"agree": 2, "disagree": 0}, "on_each_pair's_order": {"agree": 1, "disagree": 0}}, "all methods": {"on_each_member's_sign": {"agree": 2, "disagree": 0}, "on_each_pair's_order": {"agree": 1, "disagree": 0}}, "HSE06-D3(BJ) against r²SCAN+rVV10": {"on_each_member's_sign": {"agree": 2, "disagree": 0}, "on_each_pair's_order": {"agree": 1, "disagree": 0}, "mean_difference": 0.245, "mean_absolute_difference_as_percent_of_the_mean_size": 59.0, "mean_absolute_difference_in_changes_between_members_as_percent_of_their_mean_size": 52.4}, "rev-vdW-DF2 against r²SCAN+rVV10": {"on_each_member's_sign": {"agree": 2, "disagree": 0}, "on_each_pair's_order": {"agree": 1, "disagree": 0}, "mean_difference": 0.11, "mean_absolute_difference_as_percent_of_the_mean_size": 26.5, "mean_absolute_difference_in_changes_between_members_as_percent_of_their_mean_size": 76.2}, "RPBE against r²SCAN+rVV10": {"on_each_member's_sign": {"agree": 2, "disagree": 0}, "on_each_pair's_order": {"agree": 1, "disagree": 0}, "mean_difference": 0.21, "mean_absolute_difference_as_percent_of_the_mean_size": 53.0, "mean_absolute_difference_in_changes_between_members_as_percent_of_their_mean_size": 209.5}}}, {"quantity": "the largest rise on the whole way from the reactants to the products, any desorption included, in eV", "methods_and_checks": ["Plane-wave PAW DFT on slabs in the DFT code, with no zero-point terms. A learned potential proposed the structures, r²SCAN+rVV10 converged them, and any other method is a single point on those. This sort of step missed our check against measurements. Against 3 measured activation energies of hydrides' and HCl's sticking on Si(001) and Ge(001), with zero-point terms added and the lowest of our mechanisms for each, r²SCAN+rVV10 was off by 0.33 eV on average (98% of their mean size), and too low in each. On the same structures the error was 0.26 eV (77%) in HSE06-D3(BJ), 0.21 eV (62%) in rev-vdW-DF2, 0.19 eV (57%) in RPBE. An apparent activation energy of sticking is only a rough measure of the saddle's energy from the gas. RPBE has no dispersion term, so can put a state that dispersion binds, as it does a large adsorbed molecule, far too high. The methods' agreement is therefore also counted without it."], "members": [{"member": "GaAs, at two top atoms that face each other across a trough (bare Ga and bare As)", "note": "Its own record lists a doubt.", "r²SCAN+rVV10": 0.31, "HSE06-D3(BJ)": 0.61, "rev-vdW-DF2": 0.34, "RPBE": 0.71}, {"member": "InP, at two top atoms that face each other across a trough (bare In and bare P)", "note": "Its own record lists a doubt. The program warned of one of its states in rev-vdW-DF2 and RPBE.", "r²SCAN+rVV10": 0.52, "HSE06-D3(BJ)": 0.71, "rev-vdW-DF2": 0.71, "RPBE": 1.04}], "agreement": {"margin": 0.03, "all methods but RPBE": {"on_each_member's_sign": {"agree": 2, "disagree": 0}, "on_each_pair's_order": {"agree": 1, "disagree": 0}}, "all methods": {"on_each_member's_sign": {"agree": 2, "disagree": 0}, "on_each_pair's_order": {"agree": 1, "disagree": 0}}, "HSE06-D3(BJ) against r²SCAN+rVV10": {"on_each_member's_sign": {"agree": 2, "disagree": 0}, "on_each_pair's_order": {"agree": 1, "disagree": 0}, "mean_difference": 0.245, "mean_absolute_difference_as_percent_of_the_mean_size": 59.0, "mean_absolute_difference_in_changes_between_members_as_percent_of_their_mean_size": 52.4}, "rev-vdW-DF2 against r²SCAN+rVV10": {"on_each_member's_sign": {"agree": 2, "disagree": 0}, "on_each_pair's_order": {"agree": 1, "disagree": 0}, "mean_difference": 0.11, "mean_absolute_difference_as_percent_of_the_mean_size": 26.5, "mean_absolute_difference_in_changes_between_members_as_percent_of_their_mean_size": 76.2}, "RPBE against r²SCAN+rVV10": {"on_each_member's_sign": {"agree": 2, "disagree": 0}, "on_each_pair's_order": {"agree": 1, "disagree": 0}, "mean_difference": 0.46, "mean_absolute_difference_as_percent_of_the_mean_size": 110.8, "mean_absolute_difference_in_changes_between_members_as_percent_of_their_mean_size": 57.1}}}, {"quantity": "the saddle's energy from the gas, in eV", "methods_and_checks": ["Plane-wave PAW DFT on slabs in the DFT code, with no zero-point terms. A learned potential proposed the structures, r²SCAN+rVV10 converged them, and any other method is a single point on those. This sort of step missed our check against measurements. Against 3 measured activation energies of hydrides' and HCl's sticking on Si(001) and Ge(001), with zero-point terms added and the lowest of our mechanisms for each, r²SCAN+rVV10 was off by 0.33 eV on average (98% of their mean size), and too low in each. On the same structures the error was 0.26 eV (77%) in HSE06-D3(BJ), 0.21 eV (62%) in rev-vdW-DF2, 0.19 eV (57%) in RPBE. An apparent activation energy of sticking is only a rough measure of the saddle's energy from the gas. RPBE has no dispersion term, so can put a state that dispersion binds, as it does a large adsorbed molecule, far too high. The methods' agreement is therefore also counted without it."], "members": [{"member": "GaAs, at two top atoms that face each other across a trough (bare Ga and bare As)", "note": "Its own record lists a doubt.", "r²SCAN+rVV10": -0.33, "HSE06-D3(BJ)": -0.25, "rev-vdW-DF2": -0.2, "RPBE": 0.71}, {"member": "InP, at two top atoms that face each other across a trough (bare In and bare P)", "note": "Its own record lists a doubt. The program warned of one of its states in rev-vdW-DF2 and RPBE.", "r²SCAN+rVV10": -0.23, "HSE06-D3(BJ)": -0.16, "rev-vdW-DF2": 0.05, "RPBE": 1.04}], "agreement": {"margin": 0.03, "all methods but RPBE": {"on_each_member's_sign": {"agree": 1, "disagree": 1}, "on_each_pair's_order": {"agree": 1, "disagree": 0}}, "all methods": {"on_each_member's_sign": {"agree": 0, "disagree": 2}, "on_each_pair's_order": {"agree": 1, "disagree": 0}}, "HSE06-D3(BJ) against r²SCAN+rVV10": {"on_each_member's_sign": {"agree": 2, "disagree": 0}, "on_each_pair's_order": {"agree": 1, "disagree": 0}, "mean_difference": 0.075, "mean_absolute_difference_as_percent_of_the_mean_size": 26.8, "mean_absolute_difference_in_changes_between_members_as_percent_of_their_mean_size": 10.0}, "rev-vdW-DF2 against r²SCAN+rVV10": {"on_each_member's_sign": {"agree": 1, "disagree": 1}, "on_each_pair's_order": {"agree": 1, "disagree": 0}, "mean_difference": 0.205, "mean_absolute_difference_as_percent_of_the_mean_size": 73.2, "mean_absolute_difference_in_changes_between_members_as_percent_of_their_mean_size": 150.0}, "RPBE against r²SCAN+rVV10": {"on_each_member's_sign": {"agree": 0, "disagree": 2}, "on_each_pair's_order": {"agree": 1, "disagree": 0}, "mean_difference": 1.16, "mean_absolute_difference_as_percent_of_the_mean_size": 412.5, "mean_absolute_difference_in_changes_between_members_as_percent_of_their_mean_size": 230.0}}}, {"quantity": "the adsorption energy, in eV", "methods_and_checks": ["Plane-wave PAW DFT on slabs in the DFT code, with no zero-point terms. A learned potential proposed the structures, r²SCAN+rVV10 converged them, and any other method is a single point on those. This sort of step missed our check against measurements. Against 3 measured activation energies of hydrides' and HCl's sticking on Si(001) and Ge(001), with zero-point terms added and the lowest of our mechanisms for each, r²SCAN+rVV10 was off by 0.33 eV on average (98% of their mean size), and too low in each. On the same structures the error was 0.26 eV (77%) in HSE06-D3(BJ), 0.21 eV (62%) in rev-vdW-DF2, 0.19 eV (57%) in RPBE. An apparent activation energy of sticking is only a rough measure of the saddle's energy from the gas. RPBE has no dispersion term, so can put a state that dispersion binds, as it does a large adsorbed molecule, far too high. The methods' agreement is therefore also counted without it."], "members": [{"member": "GaAs, at two top atoms that face each other across a trough (bare Ga and bare As)", "note": "Its own record lists a doubt.", "r²SCAN+rVV10": -0.65, "HSE06-D3(BJ)": -0.86, "rev-vdW-DF2": -0.55, "RPBE": 0.41}, {"member": "InP, at two top atoms that face each other across a trough (bare In and bare P)", "note": "Its own record lists a doubt.", "r²SCAN+rVV10": -0.74, "HSE06-D3(BJ)": -0.86, "rev-vdW-DF2": -0.66, "RPBE": 0.1}], "agreement": {"margin": 0.03, "all methods but RPBE": {"on_each_member's_sign": {"agree": 2, "disagree": 0}, "on_each_pair's_order": {"agree": 0, "disagree": 0, "too_close_to_tell": 1}}, "all methods": {"on_each_member's_sign": {"agree": 0, "disagree": 2}, "on_each_pair's_order": {"agree": 0, "disagree": 0, "too_close_to_tell": 1}}, "HSE06-D3(BJ) against r²SCAN+rVV10": {"on_each_member's_sign": {"agree": 2, "disagree": 0}, "on_each_pair's_order": {"agree": 0, "disagree": 0, "too_close_to_tell": 1}, "mean_difference": -0.165, "mean_absolute_difference_as_percent_of_the_mean_size": 23.7, "mean_absolute_difference_in_changes_between_members_as_percent_of_their_mean_size": 100.0}, "rev-vdW-DF2 against r²SCAN+rVV10": {"on_each_member's_sign": {"agree": 2, "disagree": 0}, "on_each_pair's_order": {"agree": 1, "disagree": 0}, "mean_difference": 0.09, "mean_absolute_difference_as_percent_of_the_mean_size": 12.9, "mean_absolute_difference_in_changes_between_members_as_percent_of_their_mean_size": 22.2}, "RPBE against r²SCAN+rVV10": {"on_each_member's_sign": {"agree": 0, "disagree": 2}, "on_each_pair's_order": {"agree": 1, "disagree": 0}, "mean_difference": 0.95, "mean_absolute_difference_as_percent_of_the_mean_size": 136.7, "mean_absolute_difference_in_changes_between_members_as_percent_of_their_mean_size": 244.4}}}, {"quantity": "the reaction energy, in eV", "methods_and_checks": ["Plane-wave PAW DFT on slabs in the DFT code, with no zero-point terms. A learned potential proposed the structures, r²SCAN+rVV10 converged them, and any other method is a single point on those. This sort of step missed our check against measurements. Against 3 measured activation energies of hydrides' and HCl's sticking on Si(001) and Ge(001), with zero-point terms added and the lowest of our mechanisms for each, r²SCAN+rVV10 was off by 0.33 eV on average (98% of their mean size), and too low in each. On the same structures the error was 0.26 eV (77%) in HSE06-D3(BJ), 0.21 eV (62%) in rev-vdW-DF2, 0.19 eV (57%) in RPBE. An apparent activation energy of sticking is only a rough measure of the saddle's energy from the gas. RPBE has no dispersion term, so can put a state that dispersion binds, as it does a large adsorbed molecule, far too high. The methods' agreement is therefore also counted without it."], "members": [{"member": "GaAs, at two top atoms that face each other across a trough (bare Ga and bare As)", "note": "Its own record lists a doubt.", "r²SCAN+rVV10": -1.76, "HSE06-D3(BJ)": -2.04, "rev-vdW-DF2": -1.47, "RPBE": -0.29}, {"member": "InP, at two top atoms that face each other across a trough (bare In and bare P)", "note": "Its own record lists a doubt.", "r²SCAN+rVV10": -2.11, "HSE06-D3(BJ)": -2.36, "rev-vdW-DF2": -1.85, "RPBE": -0.68}], "agreement": {"margin": 0.03, "all methods but RPBE": {"on_each_member's_sign": {"agree": 2, "disagree": 0}, "on_each_pair's_order": {"agree": 1, "disagree": 0}}, "all methods": {"on_each_member's_sign": {"agree": 2, "disagree": 0}, "on_each_pair's_order": {"agree": 1, "disagree": 0}}, "HSE06-D3(BJ) against r²SCAN+rVV10": {"on_each_member's_sign": {"agree": 2, "disagree": 0}, "on_each_pair's_order": {"agree": 1, "disagree": 0}, "mean_difference": -0.265, "mean_absolute_difference_as_percent_of_the_mean_size": 13.7, "mean_absolute_difference_in_changes_between_members_as_percent_of_their_mean_size": 8.6}, "rev-vdW-DF2 against r²SCAN+rVV10": {"on_each_member's_sign": {"agree": 2, "disagree": 0}, "on_each_pair's_order": {"agree": 1, "disagree": 0}, "mean_difference": 0.275, "mean_absolute_difference_as_percent_of_the_mean_size": 14.2, "mean_absolute_difference_in_changes_between_members_as_percent_of_their_mean_size": 8.6}, "RPBE against r²SCAN+rVV10": {"on_each_member's_sign": {"agree": 2, "disagree": 0}, "on_each_pair's_order": {"agree": 1, "disagree": 0}, "mean_difference": 1.45, "mean_absolute_difference_as_percent_of_the_mean_size": 74.9, "mean_absolute_difference_in_changes_between_members_as_percent_of_their_mean_size": 11.4}}}]}